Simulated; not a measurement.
{"formula": "YSeS", "space_group": "I4/mmm", "property": "band gap", "method": {"name": "HSE06, without phonons or spin–orbit coupling", "program": "dft", "known_error": "In our tests HSE06 closed several narrow gaps, of up to 0.3 eV, and an optical one of 0.75 eV. A zero can also be false where the real crystal has a lower symmetry."}, "notes": ["The calculation keeps the crystal's symmetry, so it could miss a gap that needs orbitals or charges to order, or atoms to pair."], "values": {"band_gap_eV": 0.0}, "structure": {"cell": {"a": 3.971, "c": 16.287}, "sites": [["Y", "4e", 0, 0, 0.1444], ["Se", "4c", 0, 0.5, 0], ["S", "4e", 0, 0, 0.3147]], "relaxed_in": "r²SCAN", "starting_structure": "a calculated one from the Alexandria database"}, "ground_state": {"method": "r²SCAN", "program": "dft", "energy_above_hull_meV_per_atom": 97, "band_gap_eV": 0.0, "magnetic_order": "none"}, "notes_on_the_results": {"notes": ["The remaining notes are on the crystal's structure and ground state.", "Another structure of this formula, one from Alexandria in space group Immm, lies 81 meV per atom below the crystal."]}, "run_times": {"this_property": ["HSE06 single point with band energies (6 atoms, 147 k-points, bands at 7 k-points): 19 s on 16 vCPUs (Intel Xeon)."]}}